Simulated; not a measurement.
{"formula": "RuAsO4", "space_group": "I4_1md", "property": "plasma frequency and Fermi velocity", "method": {"name": "r²SCAN", "program": "The DFT code and BoltzTraP2 26.3.1", "known_error": "In our tests on 28 metals, its plasma frequencies missed the measured ones by 13% in the median and were mostly too high, most of all in the magnets Fe and FeSn, at 1.7 and 2.6 times the measured."}, "notes": ["BoltzTraP2 interpolated the bands from 729 irreducible k-points. The sums over the Fermi surface are at 300 K, without spin–orbit coupling. The plasma frequency is Drude's, unscreened. All electrons are taken to have one mean free path λ, which isn't calculated. Correlations that make electrons heavier are left out.", "These are the figures of the magnetic order that is given, and can change much with that order.", "The remaining notes are on the crystal's structure and ground state.", "Without a U, r²SCAN can turn an insulating oxide or halide with moments into a metal.", "r²SCAN can give a metal moments that are too large, or that the real one lacks, and can choose the wrong order."], "caution": "Some of these results are doubtful; see the notes after them.", "structure": {"cell": {"a": 6.345, "c": 6.021}, "sites": [["Ru", "4a", 0, 0, 0], ["As", "4a", 0, 0, 0.4878], ["O", "8b", 0, 0.1921, 0.7235], ["O", "8b", 0, 0.191, 0.2558]], "relaxed_in": "r²SCAN", "starting_structure": "a calculated one from the Alexandria database"}, "values": {"plasma_frequency_eV": 0.77, "rms_fermi_velocity_1e5_m_per_s": 1.64, "resistivity_times_mean_free_path_1e-16_ohm_m2": 163, "lowest_plasma_frequency_eV": 0.59, "highest_plasma_frequency_eV": 0.84, "resistivity_times_mean_free_path_along_best_axis_1e-16_ohm_m2": 140, "resistivity_times_mean_free_path_along_worst_axis_1e-16_ohm_m2": 240}, "ground_state": {"method": "r²SCAN", "program": "dft", "energy_above_hull_meV_per_atom": 40, "magnetic_order": "antiferromagnetic"}, "notes_on_the_results": {"notes": ["The plasma frequency is 0.84 eV in the ab plane and 0.59 along c, with a root mean square of 0.77. On their own k-mesh, these sums have 0.085 states per eV and atom at the Fermi level.", "The resistivity times λ is 140 × 10⁻¹⁶ Ω m² in the ab plane and 240 along c, with a harmonic mean of 163.", "In this method it has few carriers, whose number rests on a slight overlap of the bands, so these figures are only rough.", "The remaining notes are on the crystal's structure and ground state.", "The ground state leaves out spin–orbit coupling, which is strong on Ru, and can change or remove the moments, and with them the order and any gap."]}, "run_times": {"this_property": ["r²SCAN single point with band energies, 5 runs (12 atoms, 9×9×9 k-mesh, spin-polarised): from 26 s (bands at 320 k-points) to 53 s (bands at 729 k-points) on 16 vCPUs (AMD EPYC), summing to 3.0 min.", "BoltzTraP2, band interpolation and Boltzmann transport, 3 runs (12 atoms, 4 bands): from 3 s (102 irreducible k-points) to 5 s (729 irreducible k-points) on 4 vCPUs (AMD EPYC), summing to 12 s.", "Together these used 49 vCPU-minutes."]}}